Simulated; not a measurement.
{"formula": "CsPuO4", "space_group": "P2_1/c", "property": "relaxed structure and formation energy", "method": {"name": "r²SCAN", "program": "dft", "known_error": "On compounds of Pa to Cm in our tests, with or without rVV10, it missed over 50 measured formation enthalpies by 0.07 to 0.08 eV per atom and 147 volumes by 2.2% on average."}, "notes": ["A learned potential took the relaxation's first steps, and DFT finished it. No distortion of lower symmetry was looked for, except any that an order of spins or orbitals brings, so the crystal may be unstable against one.", "The values with spin–orbit coupling rest on a further run, with no atom moved and the spins started along c. All the others leave it out. With Pa to Cm we haven't tested the coupling's effect on the formation energy against measurement, and it can differ much between functionals and between programs.", "The hull is built from a list of measured and predicted phases of these elements, in the same method. Most of those were relaxed by a learned potential and then loosely by DFT, which in a few left the potential's cell as it was.", "In our tests the cohesive energies of Th to Cm missed by up to 1 eV per atom.", "The density takes Pu's mass number as 244.", "A label such as Pu1 counts that element's sites, in the structure's order.", "The formation energy is relative to bcc Cs, distorted δ-Pu (not its usual form, antiferromagnetic in r²SCAN, unlike the real metal) and O₂ molecules.", "A partly filled 5f shell has several states in r²SCAN, and a calculation can end in one that is up to 0.1 eV per atom above the lowest, with another gap and another ranking of the magnetic orders.", "The moments on plutonium are the spins alone, without the orbital moment, which opposes the spin and is usually as large or larger. The real moments on plutonium, and their order, may be quite different, or they may vanish.", "Plutonium has no stable isotope, so this crystal is radioactive.", "With spin–orbit coupling a gap in r²SCAN is usually too narrow, so it needn't be nearer the real one than the gap without.", "r²SCAN can choose the wrong magnetic order, or give one to a crystal that really has none."], "structure": {"cell": {"a": 6.438, "b": 8.266, "c": 8.336, "beta": 91.25}, "sites": [["Cs", "4e", 0.4791, 0.2173, 0.2459], ["Pu", "2a", 0, 0, 0], ["Pu", "2c", 0, 0, 0.5], ["O", "4e", 0.0694, 0.5131, 0.2263], ["O", "4e", 0.0865, 0.2242, 0.0032], ["O", "4e", 0.2671, 0.5587, 0.5401], ["O", "4e", 0.2684, 0.5434, 0.9559]], "relaxed_in": "r²SCAN", "before_relaxation": {"source": "a guess, made by putting other elements into another crystal's structure, and relaxing or resizing it with learned potentials", "space_group": "P2_1/c", "cell": {"a": 6.552, "b": 8.226, "c": 8.278, "beta": 90.97}, "sites": [["Cs", "4e", 0.4767, 0.2221, 0.2429], ["Pu", "2a", 0, 0, 0], ["Pu", "2c", 0, 0, 0.5], ["O", "4e", 0.077, 0.514, 0.2269], ["O", "4e", 0.087, 0.2257, 0.0051], ["O", "4e", 0.2634, 0.5607, 0.5447], ["O", "4e", 0.2647, 0.5431, 0.9486]]}}, "values": {"formation_energy_eV_per_atom": -2.418, "energy_above_hull_meV_per_atom": 0, "cohesive_energy_eV_per_atom": 4.97, "band_gap_eV": 1.74, "gap_is_direct": false, "least_direct_gap_eV": 1.78, "density_g_per_cm3": 6.6, "volume_Å3_per_atom": 18.48, "magnetic_order": "ferrimagnetic", "kind_of_order_is_decided_in_this_method": true, "net_moment_μB_per_formula_unit": 0.0, "formation_energy_with_spin_orbit_eV_per_atom": -2.495, "band_gap_with_spin_orbit_eV": 0.92, "dimensions_of_bonding": 3, "is_polar": false, "nearest_neighbours_Å": {"Pu–O": 1.81, "Cs–O": 3.03}, "neighbours": {"Cs": "10 O at 3.03 to 3.60 Å [2 more O at 3.85 to 3.93 Å]", "Pu1 and Pu2": "6 O (4 at 1.81 to 1.94 and 2 at 2.34 to 2.35 Å) [PuO₆ octahedron, uneven bonds]", "O1 and O2": "2 Pu (1 at 1.93 to 1.94 and 1 at 2.34 to 2.35 Å) (150 to 155° apart) and 2 Cs at 3.20 to 3.60 Å", "O3 and O4": "1 Pu at 1.81 Å and 3 Cs at 3.03 to 3.27 Å"}, "lowest_mixture_of_other_formulas": [{"formula": "Cs2Pu2O7", "space_group": "C2/m", "share_of_atoms": 0.917, "formation_energy_eV_per_atom": -2.598, "structure_is_by_analogy": true}, {"formula": "O2", "space_group": "C2/m", "share_of_atoms": 0.083, "formation_energy_eV_per_atom": -0.028, "structure_is_from": "the Materials Project"}], "energy_above_that_mixture_meV_per_atom": -35}, "notes_on_the_results": {"notes": ["Through its 6 O, each Pu shares corners with 4 Pu (Pu–O–Pu 150 to 155°). That count leaves out Cs.", "Another structure of this formula, one from Alexandria in space group P4/mmm, lies 29 meV per atom above the crystal.", "The relaxed crystal is itself among the listed phases, one built by analogy with a form of BaNpO₄.", "Its opposed Pu moments are equal, as in an antiferromagnet, and it counts as ferrimagnetic only because no symmetry relates their sites.", "The band gap runs from the top of the valence bands at Γ in the spin of the positive moments to the bottom of the conduction bands at the zone-boundary point k = (0.5, 0, 0) in the other. The least direct gap within one spin lies at Γ. r²SCAN puts the filled 5f levels of plutonium too high and the empty ones too low, so the real gap may be much wider than r²SCAN's, as it was by 1.5 to 2 eV in our tests of three dioxides. Here k is in the reciprocal axes of the conventional cell."]}, "run_times": {"relaxation_and_ground_state": ["The learned potential PET-OMat, first guess at the structure, which DFT may not use (24 atoms): 11 s on 4 vCPUs (AMD EPYC).", "r²SCAN single point, 44 runs (spin-polarised): from 25 s (24 atoms, 16 k-points, light settings) to 3.9 min (48 atoms, 48 k-points) on 16 vCPUs (Intel Xeon), summing to 63 min.", "r²SCAN single point, 5 runs (24 atoms, 16 k-points, light settings): from 53 s to 1.8 min (spin-polarised) on 4 vCPUs (Intel Xeon), summing to 6.3 min.", "r²SCAN relaxation (24 atoms, 24 k-points, spin-polarised, 8 steps): 2.8 min on 16 vCPUs (Intel Xeon).", "r²SCAN single point with band energies, 3 runs (24 atoms, spin-polarised): from 49 s (16 k-points, bands at 14 k-points) to 2.5 min (96 k-points, bands at 73 k-points) on 16 vCPUs (Intel Xeon), summing to 5.6 min.", "r²SCAN+SOC single point with band energies, 2 runs (24 atoms, 16 k-points): 4.1 min (bands at 14 k-points) and 37 min (with a search for the band edges over many further k-points) on 16 vCPUs (Intel Xeon).", "Together these used 30 vCPU-hours."]}}